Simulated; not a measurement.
{"formula": "Ca8IrPd2", "space_group": "C2/m", "property": "orbital make-up of the electronic states", "method": {"name": "r²SCAN, with Löwdin's projections of the states", "program": "our DFT code", "known_error": "In our tests on 61 crystals, our DFT code and VASP agreed within 0.05 eV on a centre and 1 point on a share nine times in ten, but another choice of orbitals often changes a share by 10 to 60% of itself, and typically moves a centre by 0.1 eV, or by 0.3 for an early metal's d and 0.7 for a metal's p."}, "notes": ["Our DFT code projects the states on free atoms' orbitals, made orthogonal by Löwdin's method, and our own script averages over energy, so counts and shares are approximate.", "A shell's centre is the mean energy of the middle 80% of its filled states, over all its element's atoms, and its marks are the means around their 10% and 90% points. Its count includes its share of the bonds, so a formally empty shell has one too.", "Energies are from the Fermi level, and states are counted down to −12 eV. A shell may have gaps between its marks, so its centre is a mean and needn't be a level. Weight in a distant band can pull a mark far out, and the centre too.", "Densities of states are of both spins, and are converged to about 5%, except beside narrow peaks and in dips. Those at the Fermi level are averaged over about 0.1 eV, so beside a steep edge they take in its tail.", "The rest of the states lies in shells that aren't named, such as most elements' outer s, or in no orbital, as between the atoms. Most metals' empty p shells aren't projected on, so their neighbours' counts and shares take in part of that weight.", "The empty d shell of Ca is projected on for the shares, and not for the counts.", "The d shell of Ca is wide enough to take in part of the neighbours' states, so its weight at the Fermi level can be too high.", "These states are calculated without spin–orbit coupling, which would split Ir 5d."], "values": {"filled_shells": {"Ir 5d": {"electrons_per_atom": 8.9, "centre_eV": -1.93, "lower_mark_eV": -2.2, "upper_mark_eV": -1.5}, "Pd 4d": {"electrons_per_atom": 9.7, "centre_eV": -2.9, "lower_mark_eV": -3.1, "upper_mark_eV": -2.7}}, "states_at_the_fermi_level_per_eV_per_atom": 0.55, "mean_states_per_eV_per_atom_in_ranges_from_the_fermi_level": {"−1.5 to 0 eV": 0.48, "−0.3 to 0 eV": 0.5, "0 to 0.3 eV": 0.72, "0 to 1.5 eV": 0.79}, "shares_at_the_fermi_level_percent": {"Ca 3d": 58, "Pd 4d": 3, "Ir 5d": 3, "the rest": 36}, "states_at_the_fermi_level_per_eV_per_atom_of_its_element": {"Ca 3d": 0.44, "Ir 5d": 0.18, "Pd 4d": 0.093}}, "structure": {"cell": {"a": 18.521, "b": 5.001, "c": 7.043, "beta": 106.93}, "sites": [["Ca", "4i", 0.091, 0, 0.4232], ["Ca", "4i", 0.1623, 0, 0.9599], ["Ca", "4i", 0.29, 0, 0.6831], ["Ca", "4i", 0.4667, 0, 0.1908], ["Ir", "2a", 0, 0, 0], ["Pd", "4i", 0.3147, 0, 0.2933]], "relaxed_in": "r²SCAN", "starting_structure": "a calculated one from the Alexandria database"}, "ground_state": {"method": "r²SCAN", "program": "our DFT code", "energy_above_hull_meV_per_atom": 76, "magnetic_order": "none"}, "notes_on_the_results": {"notes": ["Within 1.5 eV of the Fermi level the density of states, per eV and atom and averaged over about 0.1 eV, is highest (1.14) at +0.65 eV. It stays above half of that from +0.03 to +1.48 eV. Within 1.5 eV of the Fermi level it is lowest (0.33) at −0.90 eV."]}, "run_times": {"this_property": ["Our DFT code, r²SCAN single point with density of states, 2 runs (11 atoms, 384 k-points, 1,960-point k-mesh for the density of states): 1.9 to 2.0 min each on 16 vCPUs (Intel Xeon).", "Of these, the runs added for the analysis of the shells (methods run: r²SCAN) used 31 vCPU-minutes.", "Of these, the runs added for the analysis of the Fermi level (methods run: r²SCAN) used 31 vCPU-minutes.", "A calculation may also rest on runs that weren't added for it."]}}